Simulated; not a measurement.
{"formula": "Cs3BaMg2H9", "space_group": "P-3m1", "property": "refractive index and optical absorption", "method": {"name": "r²SCAN by independent particles, moved to HSE06's gap, without excitons, local fields, phonons or spin–orbit coupling", "program": "dft", "known_error": "In our tests on 54 crystals with direct gaps over 1.2 eV, it missed the refractive index measured below the gap by 3% on average, while Abbe numbers were about a quarter too high, and absorption near the edge was often only half the measured."}, "notes": ["The onsets share the error of HSE06's gap. In our tests on 150 semiconductors to which it gave 1 to 4 eV, HSE06 missed the measured gap by 0.3 eV on average, and was up to about 1 eV too narrow in ionic ones.", "The remaining notes are on the crystal's structure and ground state.", "The gap in r²SCAN is typically 20 to 30% too narrow, by our tests."], "structure": {"cell": {"a": 6.323, "c": 7.86}, "sites": [["Cs", "1a", 0, 0, 0], ["Cs", "2d", "1/3", "2/3", 0.3165], ["Ba", "1b", 0, 0, 0.5], ["Mg", "2d", "1/3", "2/3", 0.8424], ["H", "3e", 0.5, 0, 0], ["H", "6i", 0.1865, 0.8135, 0.6994]], "relaxed_in": "r²SCAN", "starting_structure": "a calculated one from the Alexandria database"}, "values": {"refractive_index_at_long_wavelengths": 1.86, "electronic_permittivity": 3.47, "refractive_index_at_589_nm": 1.92, "birefringence_at_long_wavelengths": 0.0, "birefringence_at_589_nm": 0.002, "abbe_number": 20, "onset_of_direct_absorption_at_1_per_μm_eV": 3.89, "onset_above_band_gap_eV": 0.34, "onset_of_direct_absorption_at_10_per_μm_eV": 4.35, "direct_absorption_at_589_nm_per_μm": 0, "efficiency_of_an_ideal_solar_cell_0.5_μm_thick_by_direct_absorption_percent": 0.5}, "ground_state": {"method": "r²SCAN", "program": "dft", "energy_above_hull_meV_per_atom": 64, "magnetic_order": "none"}, "notes_on_the_results": {"notes": ["Every transition is moved up by 0.53 eV, which makes the least direct gap 3.55 eV, as in HSE06. That is also its band gap.", "The transition across r²SCAN's least direct gap, at M, is weak: its Kane energy 2|p|²/m is 0.23 eV, as a mean over polarisations (0.35 across c and 0.00 along c). The first transition at that point whose mean Kane energy is 1 eV or more lies 0.82 eV higher.", "Direct absorption that is under 1 per μm, but can still matter in a thick piece, begins at the least direct gap of 3.55 eV.", "Some polarisation reaches 1 per μm at 3.70 eV, and at 4.25 eV all of them do, a spread of 0.55 eV. By axis, it is first reached at 3.70 eV across c and 4.25 eV along c.", "Up to 11 eV, the mean ε₂, smoothed by 0.1 eV, has peaks of 1.8 at 4.7 eV and 6.2 at 6.4 eV."]}, "run_times": {"this_property": ["HSE06 single point with band energies (15 atoms, 18 k-points, bands at 5 k-points): 26 s on 16 vCPUs (Intel Xeon).", "r²SCAN single point with independent-particle optics (15 atoms, 100 k-points, 93 bands, k·p interpolation between the k-points): 40 s on 4 vCPUs (Intel Xeon).", "r²SCAN single point with independent-particle optics (15 atoms, 100 k-points, 1 k-point for the optics, 32 empty bands): 11 s on 4 vCPUs (Intel Xeon).", "Together these used 10 vCPU-minutes."]}}